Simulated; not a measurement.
{"formula": "Cu4HfS4", "space_group": "I-42m", "property": "relaxed structure and formation energy", "method": {"name": "r²SCAN", "program": "dft", "known_error": "On compounds other than oxides and halides in our tests, it missed measured formation enthalpies by 0.06 eV per atom and volumes by 1.6% on average. Its competing phases and elements may have used any of our builds. Put on one zero, their energies agreed within 0.13 meV per atom in nine of ten, but about one magnetic run in fifty ended in another state."}, "notes": ["A learned potential took the relaxation's first steps, and DFT finished it. No distortion of lower symmetry was looked for, except any that an order of spins or orbitals brings, so the crystal may be unstable against one.", "The values with spin–orbit coupling rest on a further run, with no atom moved. All the others leave it out.", "The hull is built from a list of measured and predicted phases of these elements, in the same method. Most of those were relaxed by a learned potential and then loosely by DFT, which in a few left the potential's cell as it was.", "In our tests the cohesive energies of 22 transition metals missed by 0.4 eV per atom on average, and a compound carries its elements' errors in proportion.", "A label such as Cu1 counts that element's sites, in the structure's order.", "The formation energy is relative to fcc Cu, hcp Hf and orthorhombic S₈.", "Our list of phases has no other structure of this formula, so none was compared.", "r²SCAN puts Cu's and Ag's filled d levels too high, so such a compound's gap is typically 0.6 to 1.1 eV too narrow, and can close."], "structure": {"cell": {"a": 5.525, "c": 10.73}, "sites": [["Cu", "4c", 0, 0.5, 0], ["Cu", "4e", 0, 0, 0.2596], ["Hf", "2a", 0, 0, 0], ["S", "8i", 0.2501, 0.2501, 0.3724]], "relaxed_in": "r²SCAN", "before_relaxation": {"source": "a calculated one from the Alexandria database", "space_group": "I-42m", "cell": {"a": 5.555, "c": 10.835}, "sites": [["Cu", "4c", 0, 0.5, 0], ["Cu", "4e", 0, 0, 0.2578], ["Hf", "2a", 0, 0, 0], ["S", "8i", 0.2499, 0.2499, 0.3726]]}}, "values": {"formation_energy_eV_per_atom": -0.7, "energy_above_hull_meV_per_atom": 57, "cohesive_energy_eV_per_atom": 4.45, "band_gap_eV": 1.97, "gap_is_direct": true, "least_direct_gap_eV": 1.97, "density_g_per_cm3": 5.69, "volume_Å3_per_atom": 18.2, "magnetic_order": "none", "formation_energy_with_spin_orbit_eV_per_atom": -0.699, "band_gap_with_spin_orbit_eV": 1.89, "least_direct_gap_with_spin_orbit_eV": 1.89, "dimensions_of_bonding": 3, "is_polar": false, "nearest_neighbours_Å": {"Cu–S": 2.3, "Hf–S": 2.38}, "neighbours": {"Cu1": "4 S at 2.39 Å and 2 Hf at 2.76 Å [CuS₄ tetrahedron]", "Cu2": "4 S (2 at 2.30 and 2 at 2.41 Å) and 1 Hf at 2.79 Å [CuS₄ tetrahedron, angles 108 to 116°]", "Hf": "4 S at 2.38 Å and 6 Cu (4 at 2.76 and 2 at 2.79 Å) [HfS₄ tetrahedron]", "S": "4 Cu (1 at 2.30, 2 at 2.39 and 1 at 2.41 Å) and 1 Hf at 2.38 Å"}, "shortest_distances_of_other_pairs_Å": {"Cu–Cu": 3.78}, "lowest_mixture_of_other_formulas": [{"formula": "Cu2HfS3", "space_group": "P2_1/m", "share_of_atoms": 0.667, "formation_energy_eV_per_atom": -1.026, "structure_is_by_analogy": true}, {"formula": "Cu3S2", "space_group": "P-42_1m", "share_of_atoms": 0.278, "formation_energy_eV_per_atom": -0.267, "structure_is_by_analogy": true}, {"formula": "Cu", "share_of_atoms": 0.056}], "energy_above_that_mixture_meV_per_atom": 57}, "notes_on_the_results": {"notes": ["Through its 4 S, Cu1 shares edges with 2 Hf, and corners with 12 Cu (Cu–S–Cu 108 to 110°). Through its 4 S, Cu2 shares an edge with 1 Hf, and corners with 12 Cu (Cu–S–Cu 108 to 112°) and 2 Hf. Through its 4 S, Hf shares edges with 6 Cu, and corners with 4 Cu.", "The relaxed crystal is itself among the listed phases, one built by analogy with a form of Cu₄TiS₄.", "No moments survive from a start with parallel spins.", "The band gap is direct, at Γ."]}, "run_times": {"relaxation_and_ground_state": ["The learned potential PET-MAD, first guess at the structure, which DFT may not use (9 atoms): 15 s on 4 vCPUs (AMD EPYC).", "r²SCAN single point, 3 runs (9 atoms): from 7 s (36 k-points) to 16 s (245 k-points) on 4 vCPUs (AMD EPYC), summing to 39 s.", "r²SCAN relaxation (9 atoms, 75 k-points, 5 steps): 15 s on 4 vCPUs (AMD EPYC).", "r²SCAN single point with band energies, 2 runs (9 atoms, 75 k-points): 10 s (bands at 3 k-points) and 19 s (bands at 61 k-points) on 4 vCPUs (AMD EPYC).", "r²SCAN+SOC single point with band energies (9 atoms, 36 k-points, bands at 10 k-points): 23 s on 4 vCPUs (AMD EPYC).", "Together these used 8.1 vCPU-minutes."]}}